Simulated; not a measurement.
{"material": "amorphous Zn₅₀Ga₃₃In₁₇ oxide", "family": "amorphous oxide semiconductors", "design": {"base": "Zn", "second": "In", "second_percent": 17, "third": "Ga", "third_percent": 33, "fourth": null, "fourth_percent": 0}, "nominal_atomic_percent": {"Ga": 14.67, "In": 7.56, "O": 55.56, "Zn": 22.22}, "method": "One cell of this glass, which learned potentials quenched from the melt and DFT then relaxed. One cell's values scatter about the glass's. Springs kept the hot anions from pairing. So fast a quench leaves more disorder than a real glass has, and the composition may really crystallise or unmix. VASP then calculated the cells in r²SCAN+rVV10 at one k-point, without spin. A cell counts as relaxed if no force is over 0.15 eV/Å. A learned potential proposes how the ions follow a strain or a field, and directions in which it slides are pinned. That can leave one cell's modulus a fifth too high. The moduli are Voigt's averages, an upper bound. Neighbours are counted within 1.32 times the cation's usual distance to its three nearest anions, and their means are over the cations. The mean bond length averages each kind of bond's median. The formation energy is from the elements' crystals and molecules, whose runs had their own cutoff and k-meshes, with no correction. The electrons' responses are plain r²SCAN's. The spectrum is of independent electrons on a finer mesh, with the empty bands raised by HSE06's shift. Tauc's line is fitted where α is 30,000 to 200,000 per cm, and no gap is given where it ends well below the cells' lowest transitions. The index is at 633 nm, from ε∞ in a finite field, with that spectrum's dispersion.", "check_against_measurements": {"summary": "Against measurements on dense films and bulk glasses of oxides and oxynitrides, this method's mean error, and its root-mean-square error in a change, were: density 1% low and 5% (45 cases); Young's modulus 18% low and 21% (29 cases); index 1% high and 3% (34 cases); dielectric constant κ 3% low and 37% (76 cases); Tauc gap 13% low and 23% (31 cases, and 1 with no value). Over amorphous materials of all sorts, they were 1% high and 2% for 50 bond lengths, and 1% high and 13% for 53 coordination numbers. No formation energy or thermal conductivity was compared.", "properties": {"density": {"bar": "met", "least_change_taken_as_resolved": "12%"}, "Young's modulus": {"bar": "missed, with an error in a change of 21% (23% among films), against a bar of 11% and 64% for predicting no change", "least_change_taken_as_resolved": "26%"}, "refractive index": {"bar": "missed, with an error in a change of 4.1% among films, against a bar of 3.5% and 19% for predicting no change", "least_change_taken_as_resolved": "7%"}, "dielectric constant κ": {"bar": "missed, with an error in a change of 37% (45% among films), against a bar of 15% and 90% for predicting no change", "least_change_taken_as_resolved": "57%"}, "mean bond length": {"bar": "missed, with an error in a change of 2.7% among films, against a bar of 2% and 22% for predicting no change", "least_change_taken_as_resolved": "4%"}, "mean coordination number": {"bar": "missed, with an error in a change of 13% (15% among films), against a bar of 10% and 69% for predicting no change", "least_change_taken_as_resolved": "17%"}}}, "atoms_in_the_cell": {"Ga": 15, "In": 7, "O": 55, "Zn": 22}, "density_g_per_cm3": 5.581, "youngs_modulus_gpa": 98.687, "mean_coordination": 4.523, "mean_bond_length_angstrom": 1.988, "formation_energy_ev_per_atom": -1.754, "bulk_modulus_gpa": 84.176, "shear_modulus_gpa": 37.823, "failures": [], "structure_from_the_learned_potential": {"cubic_cell_side_angstrom": 10.791, "positions_angstrom": {"Ga": [[1.758, 4.185, 2.095], [6.698, 2.03, 7.34], [4.805, 9.982, 6.706], [9.875, 9.444, 7.975], [0.126, 9.725, 0.814], [0.96, 0.197, 3.901], [1.899, 6.454, 8.014], [7.128, 5.065, 7.581], [1.173, 7.836, 3.218], [9.458, 4.301, 3.414], [1.227, 1.235, 7.096], [8.242, 8.899, 10.65], [3.865, 0.795, 8.741], [4.579, 5.772, 9.819], [10.387, 3.738, 8.189]], "In": [[9.175, 0.918, 2.333], [9.283, 6.852, 5.097], [8.258, 10.452, 5.22], [4.192, 6.148, 3.09], [1.382, 5.01, 5.333], [2.847, 0.522, 1.159], [6.54, 1.961, 3.501]], "O": [[0.319, 3.509, 9.824], [1.655, 10.229, 10.646], [5.593, 8.313, 6.75], [2.584, 4.801, 3.582], [8.158, 4.609, 0.566], [9.785, 9.917, 9.774], [4.027, 7.2, 10.79], [8.428, 2.767, 3.256], [10.432, 2.185, 7.24], [0.761, 8.074, 1.442], [8.336, 5.75, 3.474], [4.714, 10.403, 4.972], [2.041, 5.259, 0.647], [0.595, 5.231, 7.507], [0.669, 9.21, 4.344], [0.381, 0.369, 2.057], [10.752, 3.844, 2.202], [0.319, 6.493, 4.187], [9.952, 0.715, 4.47], [5.289, 0.851, 7.508], [5.303, 5.031, 1.738], [4.11, 3.948, 9.864], [2.499, 1.945, 8.256], [1.2, 7.547, 9.271], [10.203, 7.897, 6.877], [0.741, 10.193, 7.463], [8.85, 4.8, 8.299], [8.082, 8.471, 4.535], [7.407, 0.052, 3.246], [7.215, 7.561, 0.84], [8.51, 7.637, 9.189], [1.778, 1.139, 5.369], [4.795, 2.615, 4.203], [8.239, 9.896, 7.252], [7.029, 10.183, 10.156], [3.472, 9.909, 8.012], [4.228, 1.111, 10.441], [2.264, 7.182, 6.33], [5.007, 5.952, 5.069], [2.681, 2.716, 1.303], [3.639, 5.911, 8.191], [6.275, 5.861, 9.051], [2.738, 0.164, 3.178], [5.978, 3.749, 7.005], [7.597, 1.653, 5.767], [5.748, 7.85, 3.105], [2.996, 7.803, 3.231], [7.539, 2.219, 8.945], [10.184, 4.154, 5.126], [7.633, 6.478, 6.459], [9.078, 9.51, 1.449], [4.657, 9.942, 1.521], [2.94, 3.979, 6.234], [8.958, 1.794, 0.462], [6.099, 2.127, 1.361]], "Zn": [[4.686, 4.072, 5.393], [7.311, 2.905, 0.022], [4.175, 9.394, 3.373], [3.589, 3.727, 7.965], [4.574, 3.307, 1.019], [3.574, 1.23, 4.64], [5.828, 0.331, 0.506], [7.115, 5.631, 2.004], [9.864, 6.518, 8.206], [8.478, 0.694, 9.68], [5.3, 8.198, 1.001], [2.04, 7.136, 0.313], [1.129, 8.702, 6.1], [7.293, 8.144, 7.677], [4.195, 6.906, 6.558], [7.536, 8.799, 2.645], [2.156, 3.607, 10.304], [6.386, 7.387, 4.943], [9.892, 3.544, 0.488], [7.785, 6.1, 10.241], [9.492, 2.36, 5.471], [1.915, 9.353, 8.994]]}}, "structure_relaxed_by_dft": {"cubic_cell_side_angstrom": 10.744, "positions_angstrom": {"Ga": [[1.772, 4.148, 2.045], [6.652, 2.038, 7.312], [4.8, 9.939, 6.683], [9.826, 9.411, 7.931], [0.11, 9.671, 0.783], [0.95, 0.198, 3.894], [1.943, 6.346, 7.977], [7.085, 5.051, 7.613], [1.126, 7.791, 3.188], [9.388, 4.306, 3.38], [1.201, 1.248, 7.091], [8.186, 8.892, 10.604], [3.823, 0.785, 8.723], [4.571, 5.717, 9.913], [10.31, 3.72, 8.156]], "In": [[9.135, 0.907, 2.313], [9.239, 6.78, 5.124], [8.208, 10.391, 5.202], [4.157, 6.148, 3.018], [1.378, 4.961, 5.299], [2.832, 0.479, 1.173], [6.511, 1.926, 3.522]], "O": [[0.329, 3.45, 9.773], [1.695, 10.09, 10.607], [5.587, 8.27, 6.715], [2.584, 4.795, 3.54], [8.158, 4.612, 0.616], [9.765, 9.905, 9.738], [3.949, 7.24, 10.718], [8.391, 2.746, 3.259], [10.323, 2.152, 7.213], [0.647, 7.971, 1.412], [8.257, 5.749, 3.465], [4.739, 10.396, 4.947], [2.081, 5.193, 0.568], [0.609, 5.166, 7.451], [0.644, 9.163, 4.329], [0.402, 0.367, 2.023], [10.717, 3.828, 2.208], [0.307, 6.442, 4.171], [9.896, 0.705, 4.449], [5.243, 0.868, 7.487], [5.237, 5.1, 1.555], [4.151, 3.873, 9.826], [2.461, 1.964, 8.275], [1.101, 7.435, 9.189], [10.147, 7.856, 6.845], [0.744, 10.146, 7.428], [8.824, 4.848, 8.342], [8.062, 8.416, 4.526], [7.362, 0.034, 3.234], [7.16, 7.555, 0.833], [8.507, 7.634, 9.166], [1.757, 1.174, 5.358], [4.748, 2.63, 4.112], [8.177, 9.875, 7.238], [6.996, 10.183, 10.077], [3.453, 9.843, 7.98], [4.21, 1.096, 10.422], [2.285, 7.131, 6.308], [4.964, 5.937, 4.997], [2.661, 2.656, 1.292], [3.687, 5.866, 8.2], [6.257, 5.857, 9.085], [2.729, 0.152, 3.194], [5.883, 3.755, 7.011], [7.516, 1.65, 5.719], [5.705, 7.805, 3.077], [2.954, 7.797, 3.13], [7.535, 2.28, 8.891], [10.095, 4.173, 5.118], [7.565, 6.421, 6.432], [9.018, 9.491, 1.458], [4.662, 9.936, 1.545], [2.932, 3.935, 6.21], [8.925, 1.795, 0.456], [6.1, 2.139, 1.38]], "Zn": [[4.646, 4.071, 5.312], [7.295, 2.931, 0.039], [4.174, 9.357, 3.382], [3.739, 3.734, 7.902], [4.552, 3.256, 1.017], [3.548, 1.251, 4.63], [5.834, 0.36, 0.522], [7.053, 5.698, 1.972], [9.973, 6.544, 8.302], [8.468, 0.734, 9.604], [5.249, 8.205, 0.963], [1.987, 7.086, 0.323], [1.137, 8.644, 6.076], [7.278, 8.081, 7.65], [4.217, 6.855, 6.551], [7.492, 8.76, 2.641], [2.187, 3.461, 10.174], [6.375, 7.336, 4.913], [9.88, 3.536, 0.488], [7.834, 6.067, 10.195], [9.421, 2.363, 5.421], [1.903, 9.243, 8.937]]}}, "run_times": ["melt and quench on the learned potential PET-MAD-S 1.6 (with VASP's single points, to correct its pressure), 6 runs (99 atoms): 3,335 to 8,284 s each on 16 vCPUs (AMD EPYC, Intel Xeon).", "r²SCAN+rVV10 relaxation in VASP, 6 runs (99 atoms): 856 to 6,527 s each on 16 vCPUs (AMD EPYC, Intel Xeon).", "r²SCAN response to a field in VASP, 3 runs (99 atoms): 1,730 to 2,537 s each on 16 vCPUs (AMD EPYC, Intel Xeon).", "r²SCAN+rVV10 force constants in VASP, 3 runs (99 atoms): 1,524 to 2,207 s each on 16 vCPUs (AMD EPYC).", "r²SCAN+rVV10 elastic constants in VASP, 5 runs (99 atoms): 1,884 to 3,697 s each on 16 vCPUs (AMD EPYC, Intel Xeon).", "HSE06 levels in VASP, 3 runs (99 atoms): 384 to 404 s each on 16 vCPUs (AMD EPYC).", "r²SCAN optical spectrum in VASP, 3 runs (99 atoms): 1,762 to 2,363 s each on 16 vCPUs (AMD EPYC, Intel Xeon)."]}